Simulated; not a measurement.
{"series": "Capture at the levels of S_N–N_i in wurtzite AlN", "what_changes": "the charge", "about": "These values are gathered from the members' own records, and the series may have further members that aren't given here. A pair of members is compared in the methods that have both. The methods disagree on it if two put it in opposite orders, each by more than any stated margin, and it's otherwise too close to tell if one is within that margin. Signs are counted likewise. A percentage is null where the mean size is within the margin. Agreement between methods doesn't show that they're right.", "quantities": [{"quantity": "the level above the valence band, in eV", "methods_and_checks": ["DFT, in supercells of 120 to 224 sites, with the screened hybrid HSE06, r²SCAN with 1/ε∞ of exact exchange (DD-r²SCAN), the middle-range hybrid HISS and plain r²SCAN. Each has its own band edges and its own curves, along the line between the two charges' minima. A small v is a vacancy. HSE06's levels passed their lab check, missing 55 measured ones, mostly in Si, Ge and GaN, by 0.13 eV on average (10% of the gap), while HISS's and r²SCAN's failed it. HSE06's differences within a host missed by 0.14 eV, nearly their own mean size, its only three in oxides were about 0.4 eV too shallow, and no gate oxide or silicon nitride was checked."], "members": [{"member": "(+2/+1)", "note": "Its own record has further notes. At the charge +2 the two parts aren't bonded to each other, but lie on opposite sides of one Al. At the charge +1 the two parts aren't bonded to each other, but lie on opposite sides of one Al.", "HSE06": 1.18, "DD-r²SCAN": 1.68, "HISS": 1.57, "r²SCAN": 0.7}, {"member": "(+1/0)", "note": "Its own record has further notes. At the charge +1 the two parts aren't bonded to each other, but lie on opposite sides of one Al. At the charge 0 the two parts aren't bonded to each other, but lie on opposite sides of one Al.", "HSE06": 2.31, "DD-r²SCAN": 2.85, "HISS": 2.8, "r²SCAN": 1.76}], "agreement": {"margin": 0.03, "all methods": {"on_each_member's_sign": {"agree": 2, "disagree": 0}, "on_each_pair's_order": {"disagree": 0}}, "DD-r²SCAN against HSE06": {"on_each_member's_sign": {"agree": 2, "disagree": 0}, "on_each_pair's_order": {"disagree": 0}, "mean_difference": 0.52, "mean_absolute_difference_as_percent_of_the_mean_size": 29.8, "mean_absolute_difference_in_changes_between_members_as_percent_of_their_mean_size": 3.5}, "HISS against HSE06": {"on_each_member's_sign": {"agree": 2, "disagree": 0}, "on_each_pair's_order": {"disagree": 0}, "mean_difference": 0.44, "mean_absolute_difference_as_percent_of_the_mean_size": 25.2, "mean_absolute_difference_in_changes_between_members_as_percent_of_their_mean_size": 8.8}, "r²SCAN against HSE06": {"on_each_member's_sign": {"agree": 2, "disagree": 0}, "on_each_pair's_order": {"disagree": 0}, "mean_difference": -0.515, "mean_absolute_difference_as_percent_of_the_mean_size": 29.5, "mean_absolute_difference_in_changes_between_members_as_percent_of_their_mean_size": 6.2}}}, {"quantity": "the mean of the two charges' relaxation energies, in eV", "methods_and_checks": ["DFT, in supercells of 120 to 224 sites, with the screened hybrid HSE06, r²SCAN with 1/ε∞ of exact exchange (DD-r²SCAN), the middle-range hybrid HISS and plain r²SCAN. Each has its own band edges and its own curves, along the line between the two charges' minima. A small v is a vacancy. These missed their lab check: 20 in HSE06, mostly in GaN, were too large by 0.17 eV on average (53% of their mean), as an offset and not a factor, though changes within a host were good to 28%."], "members": [{"member": "(+2/+1)", "note": "Its own record has further notes. At the charge +2 the two parts aren't bonded to each other, but lie on opposite sides of one Al. At the charge +1 the two parts aren't bonded to each other, but lie on opposite sides of one Al.", "HSE06": 1.17, "DD-r²SCAN": 1.25, "HISS": 1.32, "r²SCAN": 1.05}, {"member": "(+1/0)", "note": "Its own record has further notes. At the charge +1 the two parts aren't bonded to each other, but lie on opposite sides of one Al. At the charge 0 the two parts aren't bonded to each other, but lie on opposite sides of one Al.", "HSE06": 1.21, "DD-r²SCAN": 1.29, "HISS": 1.32}]}, {"quantity": "the classical barrier to capturing a hole, in eV, where the level is in the gap and the curves give one under 2.5", "methods_and_checks": ["DFT, in supercells of 120 to 224 sites, with the screened hybrid HSE06, r²SCAN with 1/ε∞ of exact exchange (DD-r²SCAN), the middle-range hybrid HISS and plain r²SCAN. Each has its own band edges and its own curves, along the line between the two charges' minima. A small v is a vacancy. These missed their lab check: half of 16 in HSE06 were 0.12 to 2.3 eV where the measured activation energy is under 0.09, so a high one doesn't show that the real capture is slow."], "members": [{"member": "(+2/+1)", "note": "Its own record has further notes. At the charge +2 the two parts aren't bonded to each other, but lie on opposite sides of one Al. At the charge +1 the two parts aren't bonded to each other, but lie on opposite sides of one Al.", "HSE06": 0.0, "DD-r²SCAN": 0.08, "HISS": 0.03, "r²SCAN": 0.02}, {"member": "(+1/0)", "note": "Its own record has further notes. At the charge +1 the two parts aren't bonded to each other, but lie on opposite sides of one Al. At the charge 0 the two parts aren't bonded to each other, but lie on opposite sides of one Al."}]}]}